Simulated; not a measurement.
{"formula": "Mg3VO4", "space_group": "Cmmm", "property": "Raman spectrum", "method": {"name": "harmonic modes at Γ, from force constants by displacements in r²SCAN+U, and Raman tensors by perturbation theory in PBEsol, with Placzek's formula for a powder's areas at 532 nm and 300 K, off resonance", "program": "The DFT code, with our own scripts for the modes, their symmetries and their areas", "known_error": "In our tests on 11 magnets with a gap, ten of them with a U, half of 62 measured Raman lines were met within 1.2%, and nine in ten within 3.8%."}, "notes": ["Strongest means of largest area. Widths aren't calculated, and a narrow line may stand taller.", "At third order the DFT code takes a magnet only in a GGA without a U, whose gap is usually far too narrow, and the response may then be several times too large. So the lines' areas, the permittivity and any longitudinal frequency are unsettled, and nothing that rests on them counts as a value.", "Only a few kinds of bond are examined in naming a mode's motion, so it may also stretch others.", "The magnetic order has less symmetry than the atoms, and the modes are averaged over its domains, so any splitting that it causes is left out.", "Scattering by magnons is left out.", "The remaining notes are on the crystal's structure and ground state.", "In our tests on oxides, the gap in r²SCAN with a U missed measured ones by 0.5 eV on average, and was about as often too wide as too narrow.", "r²SCAN+U can choose the wrong magnetic order, or give one to a crystal that really has none."], "caution": "Some of these results are doubtful; see the notes after them.", "structure": {"cell": {"a": 6.017, "b": 8.494, "c": 2.976}, "sites": [["Mg", "2a", 0, 0, 0], ["Mg", "4f", 0.25, 0.25, 0.5], ["V", "2b", 0.5, 0, 0], ["O", "4h", 0.2414, 0, 0.5], ["O", "4i", 0, 0.2467, 0]], "relaxed_in": "r²SCAN+U (U = 1 eV on V)", "starting_structure": "a calculated one from the Open Quantum Materials Database"}, "values": {"lines_allowed_by_symmetry": 6, "strongest_line_cm-1": null, "strongest_line_percent_of_area": null, "strongest_line_efficiency_1e-9_per_cm_per_sr": null, "total_efficiency_1e-9_per_cm_per_sr": null, "lines": [{"frequency_cm-1": 330, "symmetry": "B1g", "area_percent_of_strongest": null, "kinetic_energy_and_motion": "O 100%; stretches Mg–O"}, {"frequency_cm-1": 339, "symmetry": "B3g", "area_percent_of_strongest": null, "kinetic_energy_and_motion": "O 100%; stretches Mg–O"}, {"frequency_cm-1": 430, "symmetry": "B2g", "area_percent_of_strongest": null, "kinetic_energy_and_motion": "O 100%; stretches V–O and Mg–O"}, {"frequency_cm-1": 433, "symmetry": "Ag", "area_percent_of_strongest": null, "kinetic_energy_and_motion": "O 100%; stretches V–O and Mg–O"}, {"frequency_cm-1": 536, "symmetry": "B1g", "area_percent_of_strongest": null, "kinetic_energy_and_motion": "O 100%; stretches Mg–O"}, {"frequency_cm-1": 601, "symmetry": "Ag", "area_percent_of_strongest": null, "kinetic_energy_and_motion": "O 100%; stretches V–O and Mg–O"}], "optical_modes_by_where_symmetry_allows_them": {"Raman": "2Ag + 2B1g + B2g + B3g", "infrared": "4B1u + 5B2u + 5B3u", "neither Raman nor infrared": "Au"}, "mean_electronic_permittivity_in_PBEsol": null}, "ground_state": {"method": "r²SCAN+U", "program": "dft", "energy_above_hull_meV_per_atom": 6, "magnetic_order": "antiferromagnetic"}, "notes_on_the_results": {"notes": ["By the unsettled areas, the line of largest area, at 433 cm⁻¹ and of symmetry Ag, has an efficiency of 96.5 × 10⁻⁹ per cm and steradian, and 70% of the area of all the lines. Together, they have 138 × 10⁻⁹ per cm and steradian.", "In the vibration at 433 cm⁻¹, with the largest move of an atom taken as 0.1 Å, the first-order changes of length include −0.05 to +0.10 Å for Mg–O (2.08 to 2.12 Å long, and changing most at 2.10) and −0.10 to +0.05 Å for V–O (2.15 Å long).", "For the three strongest lines by the unsettled areas, the sites with at least 15% of the kinetic energy are: O2 (66%) and O1 (34%) in the Ag line at 433 cm⁻¹; O1 (66%) and O2 (34%) in the Ag line at 601 cm⁻¹; O1 (100%) in the B2g line at 430 cm⁻¹. An element's sites are numbered in the structure's order.", "With a least direct gap of only 1.14 eV in PBEsol, the Raman strengths are rough, and in our test a gap of 1.2 eV gave ZnO the wrong strongest line. They grow fast as a gap narrows, so any error in the gap shows in them, and a laser of 2.33 eV that is near the real gap, or above it, gives other strengths, by resonance.", "A separate calculation of its harmonic spectrum, by frozen waves, found no imaginary mode at its own wavevectors.", "The remaining notes are on the crystal's structure and ground state.", "The lowest calculated mixture of competing phases rests on the fitted energy of V, with which that metal's compounds are usually off by 0.1 eV for each of its atoms, and seldom by over 0.3. Alloys and other metal-rich compounds of V are left out in r²SCAN+U, and one of them might lower the mixture."]}, "run_times": {"this_property": ["r²SCAN+U finite-difference Γ-point phonons with their ground state (16 atoms, 100 k-points, spin-polarised): 1.8 min on 16 vCPUs (AMD EPYC).", "PBEsol single point, 2 runs (16 atoms, 72 k-points, spin-polarised): 8 to 10 s each on 4 vCPUs (AMD EPYC).", "PBEsol single point (16 atoms, 245 k-points, spin-polarised): 8 s on 16 vCPUs (AMD EPYC).", "PBEsol DFPT Raman tensors and χ⁽²⁾ with their ground state (16 atoms, 80 k-points, 6×6×6 k-mesh for the field's response in a reduced basis, spin-polarised): 50 min on 16 vCPUs (AMD EPYC).", "PBEsol single point with band energies, 2 runs (16 atoms, 245 k-points, spin-polarised): 12 s (bands at 46 k-points) and 20 s (bands at 239 k-points) on 16 vCPUs (AMD EPYC).", "Together these used 14 vCPU-hours."]}}